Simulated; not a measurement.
{"formula": "CrRhAl5", "space_group": "P4/mmm", "property": "plasma frequency and Fermi velocity", "method": {"name": "r²SCAN", "program": "The DFT code and BoltzTraP2 26.3.1", "known_error": "In our tests on 28 metals, its plasma frequencies missed the measured ones by 13% in the median and were mostly too high, most of all in the magnets Fe and FeSn, at 1.7 and 2.6 times the measured."}, "notes": ["BoltzTraP2 interpolated the bands from 180 irreducible k-points. The sums over the Fermi surface are at 300 K, without spin–orbit coupling. The plasma frequency is Drude's, unscreened. All electrons are taken to have one mean free path λ, which isn't calculated. Correlations that make electrons heavier are left out.", "These are the figures of the magnetic order that is given, and can change much with that order.", "The remaining notes are on the crystal's structure and ground state.", "r²SCAN puts the magnetic metals Cr, Fe and Co too low in energy beside many of their compounds, so one that has been made can seem unstable, most of all where that element is among its competing phases.", "r²SCAN can give a metal moments that are too large, or that the real one lacks, and can choose the wrong order."], "values": {"plasma_frequency_eV": 4.99, "rms_fermi_velocity_1e5_m_per_s": 6.58, "resistivity_times_mean_free_path_1e-16_ohm_m2": 13.8, "lowest_plasma_frequency_eV": 4.03, "highest_plasma_frequency_eV": 5.41, "resistivity_times_mean_free_path_along_best_axis_1e-16_ohm_m2": 12.1, "resistivity_times_mean_free_path_along_worst_axis_1e-16_ohm_m2": 19.4, "spin_polarisation_of_current_percent": 9}, "structure": {"cell": {"a": 4.148, "c": 6.389}, "sites": [["Cr", "1a", 0, 0, 0], ["Rh", "1b", 0, 0, 0.5], ["Al", "1c", 0.5, 0.5, 0], ["Al", "4i", 0, 0.5, 0.2841]], "relaxed_in": "r²SCAN", "starting_structure": "a calculated one from the Alexandria database"}, "ground_state": {"method": "r²SCAN", "program": "dft", "energy_above_hull_meV_per_atom": 66, "magnetic_order": "ferromagnetic"}, "notes_on_the_results": {"notes": ["The plasma frequency is 5.41 eV in the ab plane and 4.03 along c, with a root mean square of 4.99.", "The resistivity times λ is 12.1 × 10⁻¹⁶ Ω m² in the ab plane and 19.4 along c, with a harmonic mean of 13.8.", "The mean plasma frequency is 3.68 eV for the majority spin and 3.37 eV for the minority spin, which add in squares. In these sums the two spins have 0.19 and 0.16 states per eV and atom, with root-mean-square velocities of 6.60 and 6.54 × 10⁵ m/s. With one relaxation time, the current's spin polarisation is 9%, in favour of the majority spin."]}, "run_times": {"this_property": ["r²SCAN single point with band energies, 3 runs (7 atoms, 784 k-points, spin-polarised): from 5 s (bands at 75 k-points) to 10 s (bands at 180 k-points) on 16 vCPUs, summing to 22 s.", "BoltzTraP2, band interpolation and Boltzmann transport, 2 runs (7 atoms, 8 bands): 9 s (75 irreducible k-points) and 13 s (180 irreducible k-points) on 4 vCPUs (AMD EPYC).", "Together these used 7.3 vCPU-minutes."]}}